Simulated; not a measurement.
{"formula": "LiCrMo2O8", "space_group": "P-1", "property": "relaxed structure and formation energy", "method": {"name": "r²SCAN+U (U = 1 eV on Cr and 2.7 eV on Mo)", "program": "dft", "known_error": "On oxides and halides with a U in our tests, it missed measured formation enthalpies by 0.03 eV per atom and volumes by 1% on average. Its competing phases and elements may have used any of our builds. Put on one zero, their energies agreed within 0.13 meV per atom in nine of ten, but about one magnetic run in fifty ended in another state."}, "notes": ["A learned potential took the relaxation's first steps, and DFT finished it. No distortion of lower symmetry was looked for, except any that an order of spins or orbitals brings, so the crystal may be unstable against one.", "The hull is built from a list of measured and predicted phases of these elements, in the same method. Most of those were relaxed by a learned potential and then loosely by DFT, which in a few left the potential's cell as it was.", "The energies of the metals with a U, and of O₂, F₂ and Cl₂, each have a shift that is fitted to measured formation enthalpies.", "A label such as Mo1 counts that element's sites, in the structure's order.", "The formation energy is relative to bcc Li, Cr's fitted energy, Mo's fitted energy and O₂'s fitted energy.", "Our list of phases has no other structure of this formula, so none was compared.", "Its gap is called direct or indirect in the zone of the magnetic cell, which is twice as large as the crystal's primitive cell and folds its bands.", "In our tests on oxides, the gap in r²SCAN with a U missed measured ones by 0.5 eV on average, and was about as often too wide as too narrow.", "r²SCAN+U can choose the wrong magnetic order, or give one to a crystal that really has none."], "values": {"formation_energy_eV_per_atom": -2.114, "energy_above_hull_meV_per_atom": 0, "band_gap_eV": 2.73, "gap_is_direct": true, "least_direct_gap_eV": 2.73, "density_g_per_cm3": 4.03, "volume_Å3_per_atom": 13.0, "magnetic_order": "antiferromagnetic", "kind_of_order_is_decided_in_this_method": true, "net_moment_μB_per_formula_unit": 0.0, "dimensions_of_bonding": 3, "is_polar": false, "nearest_neighbours_Å": {"Mo–O": 1.71, "Cr–O": 1.96, "Li–O": 1.97}, "neighbours": {"Li": "6 O (5 at 1.97 to 2.20 and 1 at 2.80 Å)", "Cr": "6 O (3 at 1.96, 2 at 1.97 and 1 at 1.98 Å) [CrO₆ octahedron, angles 80 to 99°]", "Mo1": "4 O at 1.74 to 1.79 Å [MoO₄ tetrahedron, angles 105 to 114°]", "Mo2": "6 O (4 at 1.71 to 1.88 and 2 at 2.55 to 2.60 Å)", "O1": "1 Mo at 1.72 Å and 2 Li at 1.97 and 2.80 Å", "O2 and O3": "1 Mo at 1.76 to 1.78 Å and 1 Cr at 1.96 to 1.97 Å (Mo–O–Cr 144 to 160°)", "O4 and O5": "1 Mo at 1.71 to 1.74 Å and 1 Li at 2.05 to 2.12 Å", "O6": "1 Mo at 1.79 Å, 1 Cr at 1.97 Å and 1 Li at 2.20 Å", "O7": "1 Mo at 1.88 Å and 2 Cr at 1.96 and 1.98 Å", "O8": "2 Mo at 1.85 and 2.55 Å, 1 Cr at 1.96 Å and 1 Li at 2.19 Å"}, "shortest_distances_of_other_pairs_Å": {"Cr–Cr": 3.01, "Li–Cr": 3.17, "Cr–Mo": 3.28, "Li–Mo": 3.38, "Mo–Mo": 3.56, "Li–Li": 3.69}, "lowest_mixture_of_other_formulas": [{"formula": "Cr2Mo3O12", "space_group": "Pbcn", "share_of_atoms": 0.708, "formation_energy_eV_per_atom": -2.062, "structure_is_from": "the Materials Project"}, {"formula": "Li2MoO4", "space_group": "R-3", "share_of_atoms": 0.292, "formation_energy_eV_per_atom": -2.242, "structure_is_from": "the Materials Project"}], "energy_above_that_mixture_meV_per_atom": 0}, "structure": {"cell": {"a": 6.704, "b": 7.147, "c": 7.251, "alpha": 91.08, "beta": 110.11, "gamma": 105.51}, "sites": [["Li", "2i", 0.2268, 0.0495, 0.2443], ["Cr", "2i", 0.4088, 0.6006, 0.8231], ["Mo", "2i", 0.176, 0.5313, 0.2815], ["Mo", "2i", 0.3315, 0.0747, 0.7834], ["O", "2i", 0.0936, 0.9821, 0.8327], ["O", "2i", 0.1167, 0.5529, 0.8502], ["O", "2i", 0.2402, 0.5346, 0.5389], ["O", "2i", 0.2493, 0.0755, 0.5329], ["O", "2i", 0.282, 0.7714, 0.2427], ["O", "2i", 0.3087, 0.3657, 0.2194], ["O", "2i", 0.4234, 0.3393, 0.8887], ["O", "2i", 0.4802, 0.8863, 0.8405]], "relaxed_in": "r²SCAN+U (U = 1 eV on Cr and 2.7 eV on Mo)", "before_relaxation": {"source": "a calculated one from the Materials Project", "space_group": "P-1", "cell": {"a": 6.826, "b": 7.238, "c": 7.528, "alpha": 91.45, "beta": 110.33, "gamma": 104.89}, "sites": [["Li", "2i", 0.2301, 0.0493, 0.2546], ["Cr", "2i", 0.4112, 0.6005, 0.8222], ["Mo", "2i", 0.1749, 0.5295, 0.2883], ["Mo", "2i", 0.3319, 0.0756, 0.7833], ["O", "2i", 0.0908, 0.9834, 0.8241], ["O", "2i", 0.1167, 0.5549, 0.8403], ["O", "2i", 0.245, 0.5332, 0.5415], ["O", "2i", 0.2532, 0.0794, 0.5381], ["O", "2i", 0.2757, 0.7684, 0.2474], ["O", "2i", 0.3067, 0.3662, 0.2186], ["O", "2i", 0.4286, 0.3391, 0.8922], ["O", "2i", 0.483, 0.8878, 0.8379]]}}, "notes_on_the_results": {"notes": ["Through its 6 O, Li shares edges with 1 Li, 1 Cr and 2 Mo, and corners with 4 Mo. Through its 6 O, Cr shares edges with 1 Li, 1 Cr and 1 Mo, and corners with 5 Mo. Through its 4 O, Mo1 shares corners with 2 Li, 3 Cr and 1 Mo (Mo–O–Mo 126°). Through its 6 O, Mo2 shares edges with 2 Li, 1 Cr and 1 Mo, and corners with 2 Li, 2 Cr and 1 Mo (Mo–O–Mo 126°).", "Occupations of the d shells' natural orbitals, out of 1 for each spin, with U = 1 eV on Cr and 2.7 eV on Mo: Cr, majority 0.97 × 3, 0.29 × 2 and minority 0.23 × 2, 0.09 × 3; Mo1, majority 0.42, 0.41, 0.40, 0.38, 0.37 and minority 0.41, 0.40, 0.39, 0.38, 0.37; Mo2, 0.42, 0.41, 0.40, 0.38, 0.37 in both spins."]}, "run_times": {"relaxation_and_ground_state": ["The learned potential PET-OMat, first guess at the structure, which DFT may not use (24 atoms): 10 s on 4 vCPUs (AMD EPYC).", "r²SCAN+U single point, 26 runs (spin-polarised): from 7 s (24 atoms, 36 k-points, light settings) to 53 s (48 atoms, 75 k-points) on 16 vCPUs (AMD EPYC), summing to 8.3 min.", "r²SCAN+U single point (24 atoms, 36 k-points, light settings): 22 s on 4 vCPUs (AMD EPYC).", "r²SCAN+U relaxation (24 atoms, 36 k-points, spin-polarised, 8 steps): 25 s on 16 vCPUs (AMD EPYC).", "r²SCAN+U single point with band energies, 2 runs (48 atoms, 75 k-points, spin-polarised): 94 s (bands at 37 k-points) and 1.7 min (bands at 77 k-points) on 16 vCPUs (AMD EPYC).", "Together these used 3.2 vCPU-hours."]}}